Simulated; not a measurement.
{"formula": "KS2O3", "space_group": "Cc", "property": "effective masses", "method": {"name": "r²SCAN without spin–orbit coupling or phonons, as the bare bands' conductivity masses, averaged over each edge's carriers at 300 K", "program": "The DFT code and BoltzTraP2 26.3.1"}, "notes": ["A carrier's mass is the harmonic mean over directions.", "The distance to the next band is the least at one k-point, among the states within 0.1 eV of the edge.", "A density-of-states mass gives the effective density of states at 300 K, and can lie under the conductivity mass where a band isn't parabolic.", "Values are capped at 50 mₑ. A heavier mass is only rough, and the interpolation's noise can make it far too light.", "Coordinates of k are in the reciprocal axes of the conventional cell.", "The remaining notes are on the crystal's structure and ground state.", "The gap in r²SCAN is typically 20 to 30% too narrow, by our tests."], "caution": "Some of these results are doubtful; see the notes after them.", "structure": {"cell": {"a": 22.225, "b": 8.005, "c": 10.137, "beta": 102.48}, "sites": [["K", "4a", 0, 0.0725, 0], ["K", "4a", 0.1551, 0.4118, 0.0613], ["K", "4a", 0.2053, 0.1151, 0.6763], ["K", "4a", 0.2918, 0.3453, 0.3906], ["S", "4a", 0.0099, 0.4468, 0.1759], ["S", "4a", 0.0319, 0.3104, 0.3458], ["S", "4a", 0.0551, 0.3165, 0.7326], ["S", "4a", 0.1188, 0.1941, 0.3451], ["S", "4a", 0.2727, 0.1699, 0.0069], ["S", "4a", 0.3639, 0.3707, 0.7187], ["S", "4a", 0.3688, 0.2108, 0.023], ["S", "4a", 0.3783, 0.1429, 0.8372], ["O", "4a", 0.0136, 0.1993, 0.6497], ["O", "4a", 0.0585, 0.3012, 0.877], ["O", "4a", 0.1153, 0.3315, 0.6979], ["O", "4a", 0.1162, 0.058, 0.4388], ["O", "4a", 0.1179, 0.1438, 0.2062], ["O", "4a", 0.1674, 0.3167, 0.3959], ["O", "4a", 0.2405, 0.299, 0.9168], ["O", "4a", 0.2595, 0.0012, 0.9537], ["O", "4a", 0.2656, 0.1891, 0.1463], ["O", "4a", 0.2972, 0.3908, 0.6711], ["O", "4a", 0.3917, 0.5041, 0.8089], ["O", "4a", 0.395, 0.3293, 0.6102]], "relaxed_in": "r²SCAN", "starting_structure": "a measured one from the Crystallography Open Database"}, "values": {"electron_mass_mₑ": 10, "electron_masses_by_direction_mₑ": {"along c": 3.9, "along b": 37, "normal to the bc plane": "over 50"}, "electron_density_of_states_mass_mₑ": 8.3, "effective_density_of_conduction_states_at_300_K_per_cm3": 6e+20, "conduction_bottom_at": "Γ", "distance_to_the_next_conduction_band_eV": 0.0, "hole_mass_mₑ": 13, "hole_masses_by_direction_mₑ": {"along c": 5.2, "along b": 29, "normal to the bc plane": "over 50"}, "hole_density_of_states_mass_mₑ": 9.8, "effective_density_of_valence_states_at_300_K_per_cm3": 7.7e+20, "valence_top_at": "near k = (0.89, 0.4, 0)", "distance_to_the_next_valence_band_eV": 0.0}, "ground_state": {"method": "r²SCAN", "program": "dft", "energy_above_hull_meV_per_atom": 39, "magnetic_order": "none"}, "notes_on_the_results": {"notes": ["Electrons, whose edge lies at Γ: 3.91 mₑ along c, 37.3 along b and 110 normal to the bc plane, with a harmonic mean of 10.3. Their density-of-states mass, with all bands and valleys, is 8.31 mₑ. At the edge's own wavevector, the next band lies 0.10 eV higher. Among the states within 0.1 eV of the edge, that vertical distance falls to zero.", "Holes, whose edge lies at a point near k = (0.89, 0.4, 0): 5.18 mₑ along c, 29.4 along b and 120 normal to the bc plane, with a harmonic mean of 12.7. Their density-of-states mass, with all bands and valleys, is 9.78 mₑ. At the edge's own wavevector, the next band lies 0.13 eV lower. Among the states within 0.1 eV of the edge, that vertical distance falls to zero."], "on_the_method": {"known_error": "We have no test on bands as narrow as its electrons' and holes', whose masses depend strongly on the functional, and whose real carriers often hop as small polarons."}}, "run_times": {"this_property": ["r²SCAN single point with band energies, 6 runs (48 atoms, 15 k-points): from 15 s (bands at 1 k-point) to 5.0 min (bands at 320 k-points) on 16 vCPUs, summing to 16 min.", "BoltzTraP2, band interpolation and Boltzmann transport (48 atoms, 15 bands, 314 irreducible k-points): 5 s on 4 vCPUs (AMD EPYC).", "Together these used 4.3 vCPU-hours."]}}